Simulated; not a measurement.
{"formula": "C4H5FO2", "space_group": "P2_1/c", "property": "relaxed structure and formation energy", "method": {"name": "r²SCAN+rVV10", "program": "dft", "known_error": "On molecular and organic crystals with hydrogen in our tests, none with a Hubbard U, it put 14 formation energies 0.1 eV per atom below their measured enthalpies, and made volumes 5% too small, on average. Its competing phases and elements may have used any of our builds. Put on one zero, their energies agreed within 0.13 meV per atom in nine of ten, but about one magnetic run in fifty ended in another state."}, "notes": ["The hull is built from a list of measured and predicted phases of these elements, in the same method. Most of those were relaxed by a learned potential and then loosely by DFT, which in a few left the potential's cell as it was.", "The formation energy leaves out zero-point energy, which matters with so much hydrogen.", "The cohesive energy is relative to free atoms, and not to free molecules.", "An organic compound can lie far above the hull and still keep, since its bonds change only over high barriers.", "The groups are judged by their atoms' distances, and leave out bonds to metals.", "A label such as C1 counts that element's sites, in the structure's order.", "The formation energy is relative to graphite, H₂ molecules, O₂ molecules and F₂ molecules.", "Our list of phases has no other structure of this formula, so none was compared.", "In a crystal of molecules, the gap in r²SCAN+rVV10 was typically 35 to 45% narrower than by G₀W₀ in our tests."], "structure": {"cell": {"a": 5.018, "b": 9.771, "c": 9.727, "beta": 112.7}, "sites": [["C", "4e", 0.02, 0.0147, 0.2453], ["C", "4e", 0.2365, 0.1069, 0.2444], ["C", "4e", 0.3526, 0.736, 0.6175], ["C", "4e", 0.4124, 0.169, 0.374], ["H", "4e", 0.1539, 0.7331, 0.0262], ["H", "4e", 0.2304, 0.0844, 0.4909], ["H", "4e", 0.2658, 0.1271, 0.1421], ["H", "4e", 0.3217, 0.7334, 0.7222], ["H", "4e", 0.406, 0.6332, 0.5925], ["O", "4e", 0.0414, 0.0216, 0.6514], ["O", "4e", 0.3878, 0.1496, 0.5033], ["F", "4e", 0.1375, 0.0392, 0.8921]], "relaxed_in": "r²SCAN+rVV10", "before_relaxation": {"source": "a measured one from the Crystallography Open Database", "space_group": "P2_1/c", "cell": {"a": 5.219, "b": 10.143, "c": 9.858, "beta": 112.96}, "sites": [["C", "4e", 0.0283, 0.0151, 0.2502], ["C", "4e", 0.2338, 0.1066, 0.2503], ["C", "4e", 0.3813, 0.737, 0.6159], ["C", "4e", 0.3968, 0.1686, 0.3756], ["H", "4e", 0.2087, 0.7324, 0.0457], ["H", "4e", 0.2455, 0.097, 0.4945], ["H", "4e", 0.254, 0.1236, 0.164], ["H", "4e", 0.3602, 0.7327, 0.7072], ["H", "4e", 0.4161, 0.6536, 0.5841], ["O", "4e", 0.0322, 0.0198, 0.6501], ["O", "4e", 0.3756, 0.1503, 0.5048], ["F", "4e", 0.1163, 0.0387, 0.8849]]}}, "values": {"formation_energy_eV_per_atom": -0.617, "energy_above_hull_meV_per_atom": 218, "cohesive_energy_eV_per_atom": 4.71, "band_gap_eV": 3.79, "gap_is_direct": true, "least_direct_gap_eV": 3.79, "density_g_per_cm3": 1.57, "volume_Å3_per_atom": 9.17, "magnetic_order": "none", "covalent_groups_of_non_metals_per_formula_unit": {"C4H5FO2": 1}, "dimensions_of_bonding": 0, "is_polar": false, "nearest_neighbours_Å": {"H–O": 0.99, "C–H": 1.08, "C–O": 1.21, "C–F": 1.37}, "neighbours": {"C1": "1 O at 1.21 Å, 1 F at 1.37 Å and 1 C at 1.41 Å", "C2": "1 H at 1.08 Å and 2 C at 1.37 and 1.41 Å (C–C–C 120°)", "C3": "3 H at 1.09 Å and 1 C at 1.48 Å", "C4": "1 O at 1.32 Å and 2 C at 1.37 and 1.48 Å", "H1, H3, H4 and H5": "1 C at 1.08 to 1.09 Å", "H2": "1 O at 0.99 Å, facing 1 O at 1.84 Å (O–H···O 141°)", "O1": "1 C at 1.21 Å", "O2": "1 H at 0.99 Å and 1 C at 1.32 Å", "F": "1 C at 1.37 Å"}, "lowest_mixture_of_other_formulas": [{"formula": "(H3O)F", "space_group": "Pnma", "share_of_atoms": 0.417, "formation_energy_eV_per_atom": -1.363, "structure_is_from": "the Materials Project"}, {"formula": "C", "share_of_atoms": 0.333}, {"formula": "H2O", "space_group": "R-3", "share_of_atoms": 0.25, "formation_energy_eV_per_atom": -1.067, "structure_is_from": "the Materials Project"}], "energy_above_that_mixture_meV_per_atom": 218}, "measured": ["Measured at 150 K: a = 5.219 Å, b = 10.143 Å, c = 9.858 Å and β = 112.96° (Belova et al., Physical Chemistry Chemical Physics, 2010; COD 7212614). The relaxed volume is 8.4% smaller. In the measured cell, the relaxed fractional coordinates put every atom but H within 0.16 Å of its measured place, and every H within 0.30 Å. A measured place of H is often rough, above all where it was found with X-rays, which hardly see H and put it too near the atom that it is bonded to.", "Measured: volume 10.01 Å³/atom (150 K, diffraction)."], "notes_on_the_results": {"notes": ["DFT reaches this structure both by itself and after a learned potential has taken the relaxation's first steps. No distortion of lower symmetry was looked for, except any that an order of spins or orbitals brings, so the crystal may be unstable against one.", "Its volume ends 8% smaller than in the measured structure from which it began. The calculation leaves out thermal and zero-point expansion.", "The strongest bonds, judged by their lengths, form separate C₄H₅O₂F groups, and the shortest contact between those is H–O at 2.20 Å. Between atoms other than H it is O–O at 2.84 Å.", "The relaxed crystal is itself among the listed phases, and the Materials Project or the COD lists a sample in its space group.", "No moments survive from a start with parallel spins.", "The band gap is direct, at the zone-boundary point k = (0.5, 0, 0). Here k is in the reciprocal axes of the conventional cell."]}, "run_times": {"relaxation_and_ground_state": ["The learned potential PET-MAD, first guess at the structure, which DFT may not use (48 atoms): 28 s on 4 vCPUs (AMD EPYC).", "r²SCAN+rVV10 single point, 2 runs (48 atoms, 20 k-points, spin-polarised): 8 to 9 s each on 16 vCPUs (AMD EPYC).", "r²SCAN+rVV10 relaxation, 5 runs (48 atoms): from 7 s (24 k-points, 2 steps) to 27 s (20 k-points, 17 steps) on 16 vCPUs (AMD EPYC), summing to 76 s.", "r²SCAN+rVV10 single point with band energies, 3 runs (48 atoms, 24 k-points): from 4 s (bands at 9 k-points) to 15 s (bands at 68 k-points) on 16 vCPUs (AMD EPYC), summing to 31 s.", "Together these used 35 vCPU-minutes."]}}